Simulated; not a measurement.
{"formula": "InSbSe", "space_group": "Cm", "property": "lattice thermal conductivity", "of": {"temperature_K": 300}, "method": {"name": "the phonons' Boltzmann equation with three-phonon, four-phonon and isotope scattering, and wave-like tunnelling between branches, on forces from r²SCAN+rVV10", "program": "The DFT code, phono3py 4.13 and FourPhonon 1.3, with our own scripts for the force constants", "known_error": "In our test of r²SCAN+rVV10 near 300 K on 14 crystals of layers or chains, and none of molecules, it was typically a factor of 1.4 from the measured value, and mostly too high."}, "notes": ["The crystal is taken as perfectly ordered, and any mixing of its elements on one kind of site, as in a solid solution, would usually lower the conductivity, and greatly if their masses differ widely.", "The conductivity is a mean over directions, for the perfect lattice as it is at 0 K, whether or not that survives to this temperature.", "The force constants were fitted to the forces in 244 randomly displaced supercells, with Born charges found by perturbation theory with r²SCAN.", "Across weak bonds the value is the least sure: in three layered crystals, other random supercells moved it by 11 to 24%, and the ratio of the best direction to the worst by up to 37%.", "The strongest bonds set the cubic forces' share, which says little of a loosely held atom.", "The carriers' medians are weighted by the heat that each mode carries, and that of the free path needn't be the product of the other two. These medians follow whichever modes still carry the heat, so more scattering can raise them.", "The carriers' speed along a direction is only its part that way, and the figures that name no direction are of the mean.", "Branches are counted from the lowest at each wavevector.", "The phonons' mesh has 2,090 wavevectors, and a listed mode's share of the heat is that of all its equivalent wavevectors together. The modes nearest Γ also stand for the longer waves that the mesh misses, so their shares, and those of the lowest frequencies, depend on the mesh.", "Tunnelling between branches is in the conductivity, and is left out of the shares of the heat and of the medians.", "The grains' walls are taken to scatter every phonon. The values by axis within one grain include tunnelling.", "An element's sites are numbered in the order in which the structure lists them.", "Wavevectors q are in the reciprocal axes of the conventional cell.", "The values leave out spin–orbit coupling.", "The remaining notes are on the crystal's structure and ground state.", "Without spin–orbit coupling, a narrow gap in r²SCAN+rVV10 of a compound of Sb, Te, Hg or Tl can be too wide as well as too narrow."], "values": {"conductivity_W_per_m_K": 3.0, "conductivity_by_axis_W_per_m_K": {"a": 2.5, "b": 5.1, "c": 1.5}, "principal_conductivities_W_per_m_K": [1.4, 2.5, 5.1], "isotopically_pure_conductivity_W_per_m_K": 3.0, "conductivity_in_100_nm_grains_W_per_m_K": 1.9, "conductivity_by_axis_within_one_100_nm_grain_W_per_m_K": {"a": 1.4, "b": 3.4, "c": 0.86}, "frequency_below_which_heat_is_carried_in_100_nm_grains_cm-1": {"50%": 41, "90%": 75}, "percent_of_heat_by_the_lowest_three_branches_in_100_nm_grains": 62, "lattice_thermal_diffusivity_mm2_per_s": 2.2, "isochoric_heat_capacity_MJ_per_m3_K": 1.36, "heat_carriers": {"median_free_path_nm": 44, "median_speed_km_per_s": 1.5, "median_lifetime_ps": 26, "percent_of_heat_capacity_that_carries_half_the_heat": 1.3}, "heat_carriers_along_the_best_direction": {"median_speed_km_per_s": 1.3, "median_lifetime_ps": 21, "percent_of_heat_capacity_that_carries_half_the_heat": 1.6}, "heat_carriers_along_the_worst_direction": {"median_speed_km_per_s": 1.1, "median_lifetime_ps": 38, "percent_of_heat_capacity_that_carries_half_the_heat": 0.34}, "frequency_below_which_heat_is_carried_cm-1": {"50%": 33, "90%": 68}, "percent_of_heat_by_frequency_cm-1": {"0 to 10": 7, "10 to 20": 19, "20 to 30": 19, "30 to 40": 18, "40 to 50": 12, "50 to 60": 11, "60 to 70": 6, "70 to 80": 4, "80 to 90": 2, "over 90": 3}, "percent_of_heat_by_branch": {"1": 22, "2": 26, "3": 26, "4": 7, "5": 5, "6": 6, "7 to 18": 9}, "modes_that_carry_the_most_heat": [{"branch": 3, "at": "q = (0, 1/19, 0)", "equivalent_wavevectors": 2, "frequency_cm-1": 16, "speed_km_per_s": 3.7, "lifetime_ps": 150, "percent_of_heat": 2.6}, {"branch": 3, "at": "q = (1/5, 1/19, −1/11)", "equivalent_wavevectors": 4, "frequency_cm-1": 23, "speed_km_per_s": 3.2, "lifetime_ps": 73, "percent_of_heat": 1.9}, {"branch": 1, "at": "q = (0, 1/19, 0)", "equivalent_wavevectors": 2, "frequency_cm-1": 7, "speed_km_per_s": 1.6, "lifetime_ps": 460, "percent_of_heat": 1.5}, {"branch": 3, "at": "q = (1/5, 1/19, 0)", "equivalent_wavevectors": 4, "frequency_cm-1": 26, "speed_km_per_s": 3.4, "lifetime_ps": 48, "percent_of_heat": 1.4}, {"branch": 3, "at": "q = (0, 1/19, 1/11)", "equivalent_wavevectors": 4, "frequency_cm-1": 23, "speed_km_per_s": 3.7, "lifetime_ps": 39, "percent_of_heat": 1.2}, {"branch": 1, "at": "q = (0, 1/19, 1/11)", "equivalent_wavevectors": 4, "frequency_cm-1": 10, "speed_km_per_s": 1.7, "lifetime_ps": 170, "percent_of_heat": 1.1}, {"branch": 1, "at": "q = (1/5, 0, −1/11)", "equivalent_wavevectors": 2, "frequency_cm-1": 9, "speed_km_per_s": 1.7, "lifetime_ps": 240, "percent_of_heat": 1.1}, {"branch": 2, "at": "q = (0, 0, 1/11)", "equivalent_wavevectors": 2, "frequency_cm-1": 10, "speed_km_per_s": 2.1, "lifetime_ps": 170, "percent_of_heat": 1.0}], "heat_capacity_weighted_anharmonic_linewidth_percent_of_frequency": 1.1, "cubic_forces_at_classical_thermal_displacements_percent_of_harmonic": 19, "four_phonon_percent_of_heat_carrying_phonons_scattering": 15, "tunnelling_percent_of_conductivity": 1}, "structure": {"cell": {"a": 12.872, "b": 4.129, "c": 7.381, "beta": 115.65}, "sites": [["In", "2a", 0, 0, 0], ["In", "2a", 0.2273, 0, 0.6477], ["Sb", "2a", 0.2315, 0, 0.0343], ["Sb", "2a", 0.8854, 0, 0.2563], ["Se", "2a", 0.4497, 0, 0.7414], ["Se", "2a", 0.6363, 0, 0.4209]], "relaxed_in": "r²SCAN+rVV10", "starting_structure": "a calculated one from the Alexandria database"}, "ground_state": {"method": "r²SCAN+rVV10", "program": "dft", "energy_above_hull_meV_per_atom": 31, "magnetic_order": "none"}, "notes_on_the_results": {"notes": ["The direction of the lowest principal value lies 8° from the normal to a and b.", "The conductivity would be 23% higher without four-phonon scattering, and 3% lower in the relaxation-time approximation.", "Our own correction for the longest sound waves, which phono3py's mesh samples poorly, gives 10% of the conductivity.", "By the fitted force constants, the lowest optical mode at Γ is 46 cm⁻¹, with 48% of its kinetic energy on In (25% on In2 and 23% on In1), 39% on Sb (24% on Sb2 and 15% on Sb1) and 13% on Se (12% on Se1); and the lowest mode of the waves that double the cell, at the zone-boundary point q = (1, 0, 0), is 24 cm⁻¹, with 42% of its kinetic energy on In (22% on In1 and 20% on In2), 31% on Se (18% on Se1 and 13% on Se2) and 27% on Sb (17% on Sb2 and 10% on Sb1). Under 40 cm⁻¹ the fit can be off by tens of cm⁻¹, and can hide a weak instability. A mode can be low because its atoms are heavy, so these shares needn't show which atom is held most loosely.", "A separate calculation of its harmonic spectrum, by frozen waves, found no imaginary mode at its own wavevectors."]}, "run_times": {"this_property": ["Drawing of randomly displaced supercells: 2 s on 4 vCPUs (AMD EPYC).", "r²SCAN+rVV10 single point, 152 runs: from 5 s (24 atoms, 12 k-points) to 16 s (30 atoms, 18 k-points) on 16 vCPUs (AMD EPYC), summing to 26 min.", "r²SCAN+rVV10 single point, 96 runs: from 13 s (18 atoms, 12 k-points) to 28 s (30 atoms, 6 k-points) on 4 vCPUs (AMD EPYC), summing to 29 min.", "r²SCAN DFPT permittivity and Born charges with their ground state (6 atoms, 144 k-points, 864-point k-mesh for the density and further k-points of its own for the field's response): 79 s on 16 vCPUs (AMD EPYC).", "phono3py and FourPhonon, phonon Boltzmann transport with three-phonon scattering and randomly sampled four-phonon processes, after a fit of force constants to given forces (6 atoms, 2,090 three-phonon q-points): 8.3 min on 16 vCPUs (AMD EPYC).", "Together these used 11 vCPU-hours."]}}